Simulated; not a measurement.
{"formula": "Sc4Pd5Pt4", "space_group": "I4/m", "property": "electric field gradients and quadrupole couplings", "method": {"name": "r²SCAN", "program": "our DFT code", "known_error": "These runs use's own PAW data, which differ from the ground state's."}, "notes": ["The gradients are for atoms at rest. Vzz is the tensor's principal value of largest size. A coupling is the size of eQVzz/h, for the isotope's tabulated quadrupole moment Q (Stone, IAEA, INDC(NDS)-0833, 2021). A site's number counts its element's sites in the structure's order.", "Spin–orbit coupling is left out, which can move the gradients at and beside Pt. In our tests it moved some heavy elements' by next to nothing, and Bi's in Bi₂Se₃ by over half.", "We haven't compared a gradient at Pt with measurement, so the known error doesn't cover it."], "caution": "Some of these results are doubtful; see the notes after them.", "structure": {"cell": {"a": 10.234, "c": 4.037}, "sites": [["Sc", "8h", 0.1314, 0.2296, 0], ["Pd", "2a", 0, 0, 0], ["Pd", "8h", 0.3109, 0.4495, 0], ["Pt", "8h", 0.0886, 0.6174, 0]], "relaxed_in": "r²SCAN", "starting_structure": "a calculated one from the Alexandria database"}, "values": {"sites": {"Sc": {"Vzz_1e21_V_per_m2": -1.78, "asymmetry": 0.26, "isotope": "45Sc", "quadrupole_coupling_size_MHz": 9.47, "highest_NQR_line_MHz": 2.02}, "Pd1": {"Vzz_1e21_V_per_m2": -11.4, "asymmetry": 0.0, "isotope": "105Pd", "quadrupole_coupling_size_MHz": 182, "highest_NQR_line_MHz": 54.6}, "Pd2": {"Vzz_1e21_V_per_m2": -8.29, "asymmetry": 0.83, "isotope": "105Pd", "quadrupole_coupling_size_MHz": 132, "highest_NQR_line_MHz": 36.0}, "Pt": {"Vzz_1e21_V_per_m2": 10.1, "asymmetry": 0.52, "Vzz_axis": "at right angles to c"}}}, "ground_state": {"method": "r²SCAN", "program": "our DFT code", "energy_above_hull_meV_per_atom": 82, "magnetic_order": "none"}, "notes_on_the_results": {"notes": ["By Löwdin's projections in our DFT code, Pt's d orbitals hold 9.07 electrons, and dxy + dx²−y² − (dxz + dyz)/2 − dz² is +0.04, with z along the axis of Vzz. These counts move charge from anions to cations, so they compare only between sites with like neighbours, and to about 0.03 electron. A positive imbalance makes Vzz more positive, but uneven p orbitals, which aren't counted, often outweigh it.", "The gradient at Pd1, Pd2 and Pt is what is left of large parts that cancel. In our repeats of gradients over 0.3 × 10²¹ V/m² that passed our other checks, our DFT code's and VASP's sizes differed by over a quarter at 3 of 36 sites of Pd.", "At Sc, Pd1 and Pd2, a coarser mesh of k-points may change the gradient by up to a quarter, or by 0.04 × 10²¹ V/m² where it is small.", "Where the asymmetry is near 1, Vzz's sign and axis say little."]}, "run_times": {"this_property": ["Our DFT code, r²SCAN single point with electric field gradients (13 atoms, 1,029 k-points): 99 s on 4 vCPUs (Intel Xeon).", "Our DFT code, r²SCAN single point with electric field gradients on a coarser k-mesh as a check (13 atoms, 648 k-points): 2.4 min on 4 vCPUs (Intel Xeon).", "Our DFT code, r²SCAN single point (13 atoms, 648 k-points): 24 s on 16 vCPUs (Intel Xeon).", "Together these used 23 vCPU-minutes."]}}